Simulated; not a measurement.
{"material": "amorphous SiO₂/largely crystalline HfO₂ with an oxide layer of 50% Sr and 50% Ti", "family": "dipole layers between amorphous silica and largely crystalline hafnia", "design": {"dopant": "Sr", "codopant": "Ti", "share": 50}, "added_cations_1e14_per_cm2": {"Sr": 3.63, "Ti": 3.63}, "method": "Learned potentials made this structure. NEP89 quenched the two films, and PET-MAD relaxed them, and then, with every mass set to 25 u, melted the middle of the stack at 5000 K, held it at 3200 K for 4.5 ps, cooled it to 1400 K in 9 ps and then to 100 K, and relaxed it. r²SCAN at 500 eV (PAW, Γ point, dipole correction) then relaxed it for up to 12 steps, towards 0.12 eV/Å. Atoms tagged 0 stayed where the potentials put them, and those tagged 2 moved as one body. The undoped stacks' and crystalline oxides' values were calculated beforehand in the DFT code, with the same PAW files. A threshold shift is the vacuum step of a blank, which is the same stack with a layer of HfO₂, less this stack's.", "check_against_measurements": "This method missed its check: for six elements, differences between mean shifts were 0.32 V off, where 0.25 was allowed and predicting no change gives 0.44. That supports a large change's direction, and not its size. The other quantities are unchecked. Measured with Sr alone, in other stacks: the most negative of five caps of unknown dose (Kirsch et al., Applied Physics Letters, 2008), whose shifts were 0.25 to 0.6 V in size (Sivasubramani et al., VLSI Symposium 2007). Measured with Ti alone, in other stacks: about +0.25 V for 1 nm of its oxide (Maeng et al., Applied Physics Letters 96, 082905, 2010).", "limits": "There is no silicon channel, gate metal or fixed charge, and the layer was put at the interface by hand. The potentials have no explicit long-range electrostatics. PET-MAD's energies favour large dipoles more than r²SCAN's do, so it probably exaggerates differences between layers. The slab's free faces can set its gap. The melt's height is fixed by an assumed volume for each oxide, which the added thickness mostly repeats.", "note": "This is one small glass. Its step scatters from glass to glass by 0.6 to 1.2 V, depending on the layer, so only the mean of many is a prediction. A state's shares are as the DFT code divides it among the atoms, and another division would give other shares.", "zero_of_the_shifts": "The blank only adds HfO₂ to HfO₂, which should shift nothing, yet its vacuum step lies 0.26 ± 0.05 V from that of the stack with no layer, for an unknown cause. So the zero of these shifts is unsure by about that much, and those from the blank were mostly more negative than the measured ones.", "threshold_shift_of_all_cells_V": {"mean": -0.597, "standard_error": 0.075, "cells": 128, "mean_from_the_stack_with_no_layer": -0.332}, "r2SCAN": {"vacuum_step_hafnia_less_silica_eV": -1.512, "slab_gap_eV": 3.234, "highest_filled_state_shares": {"Si": 0.04, "O": 0.94, "Hf": 0.0, "Sr": 0.01, "Ti": 0.0}, "lowest_empty_state_shares": {"Si": 0.0, "O": 0.21, "Hf": 0.05, "Sr": 0.0, "Ti": 0.73}, "threshold_shift_V": 0.039, "largest_force_left_eV_per_angstrom": 0.071, "dopants": {"Sr": {"effective_coordination_number": 5.38, "oxygen_bond_angstrom": 2.563, "share_of_its_oxygens_on_Si": 0.48, "share_of_its_oxygens_on_Hf": 0.48}, "Ti": {"effective_coordination_number": 4.46, "oxygen_bond_angstrom": 1.859, "share_of_its_oxygens_on_Si": 0.25, "share_of_its_oxygens_on_Hf": 0.56}}, "Si_O_Si_bridges": 42, "oxygens_on_one_Si": 12, "O_O_bonds": 0}, "structure_from_the_learned_potentials": {"cell_angstrom": [10.5, 10.5, 29.0], "elements": "Si Si O O O O O Si O O Si O O O Si O O O Si O O Si Si O O O O Si O O O O Si O Si O Si O Si O O O O O Si O Si Si Si O O Si Si O O O O O O Si O O O O O Si O Si Si O Si O O O O Hf O Hf Hf Hf O O O O O O Hf Hf Hf O O O Hf Hf Hf O O O O O Hf O O O O Hf Hf O O Hf O Hf O O O Hf Hf O O O Hf Hf O O Hf O Hf Hf O Hf O Hf O O O O O O O O O O O O O O O O O Sr O Ti Ti Sr Sr O O O Ti Sr O O O Ti", "tags": "00011101010000001100100100011011000111101101111110000000010110110001011022212212211211211212211211212222111122221212121212111122212211111111222211111111111111111111", "positions_angstrom": [[7.484, 8.54, 6.21], [7.099, 0.85, 6.199], [1.597, 6.34, 5.868], [5.602, 0.515, 11.975], [5.585, 4.68, 12.033], [8.296, 0.123, 11.498], [4.735, 9.194, 8.877], [1.326, 8.114, 11.084], [6.748, 2.186, 5.332], [10.048, 2.68, 11.573], [2.865, 2.581, 6.335], [6.34, 3.605, 7.443], [8.898, 7.745, 6.257], [1.711, 3.65, 5.899], [1.023, 4.974, 6.51], [5.766, 0.5, 7.099], [3.0, 5.032, 12.564], [8.042, 4.574, 12.214], [5.43, 6.338, 5.974], [4.28, 2.982, 5.695], [7.034, 2.463, 11.041], [6.027, 9.98, 8.349], [9.657, 0.68, 8.029], [6.991, 3.261, 15.539], [5.428, 6.012, 7.589], [2.886, 7.628, 7.825], [1.308, 4.886, 8.112], [4.032, 4.122, 11.828], [1.131, 6.655, 10.384], [9.919, 5.189, 6.318], [6.654, 0.334, 9.544], [9.72, 7.691, 14.104], [6.574, 5.019, 8.226], [10.076, 2.051, 8.823], [5.82, 3.424, 5.902], [1.624, 2.856, 10.113], [6.868, 0.846, 11.046], [4.064, 2.65, 12.572], [0.565, 6.879, 13.574], [6.456, 7.503, 5.544], [3.633, 1.252, 10.395], [10.079, 4.581, 9.854], [7.07, 8.876, 7.758], [1.559, 7.795, 12.669], [6.85, 4.043, 11.232], [6.744, 4.785, 9.801], [6.977, 4.763, 16.105], [4.033, 1.087, 12.032], [9.028, 9.38, 10.549], [3.097, 2.569, 7.935], [2.08, 8.963, 5.739], [1.762, 10.338, 6.569], [2.645, 7.499, 6.22], [8.332, 1.097, 7.219], [2.472, 10.2, 8.013], [7.482, 9.965, 5.399], [10.321, 6.966, 8.269], [2.537, 8.782, 10.245], [4.007, 6.961, 5.531], [0.487, 5.788, 9.207], [3.163, 0.264, 13.06], [2.395, 1.121, 5.814], [9.353, 10.013, 9.089], [3.964, 3.835, 10.192], [0.201, 0.15, 6.899], [9.241, 6.435, 7.147], [7.943, 5.784, 7.839], [0.044, 3.007, 10.048], [3.154, 8.936, 8.747], [0.034, 9.125, 11.177], [3.11, 2.58, 9.575], [5.884, 4.93, 5.246], [5.652, 4.145, 21.737], [5.655, 7.646, 21.731], [8.18, 0.652, 21.931], [0.233, 7.763, 19.534], [8.177, 7.65, 21.928], [4.396, 0.645, 23.315], [6.001, 0.563, 19.568], [9.646, 4.148, 23.326], [2.926, 7.642, 21.922], [6.463, 4.483, 17.714], [4.1, 6.924, 18.676], [0.405, 0.658, 21.733], [1.437, 4.307, 17.966], [2.369, 0.789, 18.177], [4.397, 4.143, 23.32], [5.882, 1.957, 16.597], [10.318, 7.545, 16.209], [5.686, 2.397, 23.694], [7.939, 9.165, 16.102], [0.402, 4.146, 21.743], [9.646, 7.648, 23.315], [8.164, 5.854, 18.427], [0.277, 4.295, 19.636], [3.246, 2.391, 23.749], [4.666, 8.263, 15.913], [9.256, 7.481, 17.932], [0.438, 9.4, 23.677], [4.702, 9.625, 19.181], [1.814, 9.396, 22.21], [0.404, 7.644, 21.733], [2.93, 0.648, 21.924], [3.247, 9.393, 23.735], [6.803, 2.455, 20.161], [0.9, 0.549, 19.492], [5.628, 3.99, 19.573], [1.271, 7.203, 17.809], [8.496, 5.903, 23.748], [9.649, 0.649, 23.318], [5.657, 0.656, 21.735], [1.81, 2.396, 22.223], [6.5, 7.267, 17.868], [5.686, 9.396, 23.682], [3.731, 4.266, 19.054], [7.062, 5.898, 22.22], [10.032, 2.826, 16.514], [8.178, 4.149, 21.94], [5.913, 5.79, 15.458], [3.248, 5.898, 23.746], [5.619, 7.944, 19.589], [7.065, 9.4, 22.218], [1.431, 2.459, 16.213], [9.289, 4.037, 18.256], [9.002, 10.384, 17.376], [5.524, 0.382, 15.5], [4.395, 7.643, 23.31], [1.81, 5.893, 22.222], [8.499, 9.399, 23.746], [2.846, 2.669, 17.858], [0.436, 5.9, 23.694], [7.062, 2.399, 22.225], [9.895, 9.633, 19.099], [9.564, 5.996, 19.915], [10.122, 1.48, 18.149], [9.067, 1.237, 15.834], [6.713, 5.784, 20.017], [7.124, 0.727, 17.864], [1.63, 9.238, 20.132], [1.19, 6.494, 15.03], [8.498, 2.398, 23.754], [5.686, 5.897, 23.687], [0.438, 2.395, 23.697], [2.926, 4.144, 21.937], [4.932, 2.085, 18.508], [8.398, 5.511, 16.3], [1.422, 2.519, 20.05], [3.417, 5.664, 16.639], [7.048, 9.362, 20.12], [2.57, 4.294, 14.742], [4.021, 2.601, 16.195], [6.261, 9.192, 15.388], [9.711, 4.001, 12.818], [9.062, 10.093, 13.938], [2.906, 0.119, 15.404], [6.747, 8.917, 13.764], [0.13, 9.438, 16.215], [8.14, 8.1, 10.738], [4.934, 6.742, 16.79], [7.303, 6.957, 12.557], [9.977, 3.518, 14.501], [0.09, 5.57, 12.746], [1.607, 5.916, 20.055], [2.612, 5.87, 18.311]]}, "structure_after_r2SCAN": {"cell_angstrom": [10.5, 10.5, 29.0], "elements": "Si Si O O O O O Si O O Si O O O Si O O O Si O O Si Si O O O O Si O O O O Si O Si O Si O Si O O O O O Si O Si Si Si O O Si Si O O O O O O Si O O O O O Si O Si Si O Si O O O O Hf O Hf Hf Hf O O O O O O Hf Hf Hf O O O Hf Hf Hf O O O O O Hf O O O O Hf Hf O O Hf O Hf O O O Hf Hf O O O Hf Hf O O Hf O Hf Hf O Hf O Hf O O O O O O O O O O O O O O O O O Sr O Ti Ti Sr Sr O O O Ti Sr O O O Ti", "tags": "00011101010000001100100100011011000111101101111110000000010110110001011022212212211211211212211211212222111122221212121212111122212211111111222211111111111111111111", "positions_angstrom": [[7.484, 8.54, 6.21], [7.099, 0.85, 6.199], [1.597, 6.34, 5.868], [5.626, 0.619, 11.956], [5.69, 4.505, 12.036], [8.324, 0.056, 11.442], [4.735, 9.194, 8.877], [1.349, 8.095, 11.038], [6.748, 2.186, 5.332], [10.078, 2.61, 11.533], [2.865, 2.581, 6.335], [6.34, 3.605, 7.443], [8.898, 7.745, 6.257], [1.711, 3.65, 5.899], [1.023, 4.974, 6.51], [5.766, 0.5, 7.099], [3.204, 5.179, 12.442], [8.145, 4.63, 12.15], [5.43, 6.338, 5.974], [4.28, 2.982, 5.695], [7.211, 2.434, 10.982], [6.027, 9.98, 8.349], [9.657, 0.68, 8.029], [7.354, 3.208, 15.12], [5.428, 6.012, 7.589], [2.886, 7.628, 7.825], [1.308, 4.886, 8.112], [4.111, 4.125, 11.739], [1.184, 6.65, 10.325], [9.919, 5.189, 6.318], [6.657, 0.33, 9.538], [9.854, 7.418, 13.882], [6.574, 5.019, 8.226], [10.076, 2.051, 8.823], [5.82, 3.424, 5.902], [1.66, 2.903, 10.113], [6.922, 0.836, 11.032], [3.931, 2.662, 12.498], [0.739, 6.673, 13.387], [6.456, 7.503, 5.544], [3.651, 1.245, 10.332], [10.076, 4.567, 9.836], [7.07, 8.876, 7.758], [1.662, 7.756, 12.594], [6.98, 3.997, 11.203], [6.759, 4.791, 9.803], [7.33, 4.692, 15.743], [4.026, 1.09, 11.964], [9.012, 9.318, 10.48], [3.097, 2.569, 7.935], [2.08, 8.963, 5.739], [1.762, 10.338, 6.569], [2.645, 7.499, 6.22], [8.332, 1.097, 7.219], [2.472, 10.2, 8.013], [7.482, 9.965, 5.399], [10.321, 6.966, 8.269], [2.547, 8.808, 10.239], [4.007, 6.961, 5.531], [0.482, 5.779, 9.195], [3.16, 0.198, 12.932], [2.395, 1.121, 5.814], [9.389, 9.984, 9.057], [4.04, 3.826, 10.118], [0.201, 0.15, 6.899], [9.241, 6.435, 7.147], [7.943, 5.784, 7.839], [0.074, 3.002, 10.026], [3.154, 8.936, 8.747], [0.007, 9.042, 11.166], [3.132, 2.589, 9.552], [5.884, 4.93, 5.246], [6.027, 3.957, 21.352], [6.029, 7.458, 21.345], [8.554, 0.464, 21.546], [0.542, 7.59, 19.2], [8.552, 7.462, 21.543], [4.77, 0.457, 22.929], [6.377, 0.406, 19.179], [10.02, 3.96, 22.941], [3.3, 7.454, 21.536], [6.844, 4.277, 17.339], [4.34, 6.856, 18.293], [0.78, 0.47, 21.348], [1.775, 4.101, 17.553], [2.738, 0.567, 17.799], [4.772, 3.956, 22.935], [6.218, 1.953, 16.259], [10.4, 7.288, 15.935], [6.06, 2.21, 23.309], [8.205, 9.007, 15.839], [0.776, 3.958, 21.358], [10.02, 7.461, 22.93], [8.499, 5.667, 18.141], [0.65, 4.116, 19.262], [3.621, 2.203, 23.364], [4.938, 8.21, 15.573], [9.465, 7.378, 17.739], [0.812, 9.212, 23.292], [5.063, 9.49, 18.761], [2.189, 9.208, 21.825], [0.778, 7.456, 21.347], [3.304, 0.461, 21.539], [3.622, 9.206, 23.35], [7.18, 2.292, 19.782], [1.29, 0.352, 19.138], [5.961, 3.814, 19.209], [1.471, 6.956, 17.478], [8.871, 5.716, 23.363], [10.024, 0.462, 22.933], [6.031, 0.468, 21.35], [2.184, 2.208, 21.838], [6.757, 7.077, 17.519], [6.06, 9.209, 23.297], [4.09, 4.165, 18.662], [7.436, 5.71, 21.834], [10.439, 2.609, 16.252], [8.552, 3.961, 21.555], [6.249, 5.718, 15.115], [3.622, 5.71, 23.361], [5.914, 7.798, 19.211], [7.439, 9.212, 21.833], [1.808, 2.156, 15.895], [9.646, 3.892, 17.876], [9.326, 10.215, 17.072], [5.79, 0.366, 15.222], [4.769, 7.455, 22.924], [2.184, 5.705, 21.837], [8.873, 9.211, 23.361], [3.2, 2.491, 17.559], [0.811, 5.712, 23.309], [7.436, 2.212, 21.84], [10.258, 9.48, 18.791], [9.918, 5.771, 19.599], [10.463, 1.311, 17.888], [9.464, 1.051, 15.522], [7.046, 5.598, 19.659], [7.474, 0.648, 17.49], [2.004, 9.03, 19.752], [1.338, 6.265, 14.834], [8.872, 2.21, 23.368], [6.06, 5.709, 23.301], [0.812, 2.207, 23.312], [3.301, 3.957, 21.552], [5.248, 1.936, 18.206], [8.712, 5.524, 15.992], [1.86, 2.342, 19.656], [3.709, 5.593, 16.238], [7.39, 9.181, 19.724], [2.727, 4.106, 14.509], [4.4, 2.678, 15.942], [6.53, 9.185, 15.123], [9.806, 3.96, 12.74], [9.457, 9.857, 13.667], [3.008, -0.197, 15.278], [6.994, 8.909, 13.497], [0.361, 9.188, 15.916], [8.108, 8.047, 10.592], [5.217, 6.662, 16.409], [6.948, 6.915, 12.261], [10.273, 3.514, 14.392], [0.372, 5.371, 12.499], [1.968, 5.707, 19.684], [2.924, 5.731, 17.909]]}, "run_times": ["melt and quench of 2 cells with the learned potential PET-MAD, 64 runs (164 atoms): 2,207 to 5,026 s each on 4 vCPUs (AMD EPYC, Intel Xeon).", "r²SCAN relaxation, 128 runs (164 atoms): 118 to 1,129 s each on 16 vCPUs (AMD EPYC, Intel Xeon).", "HSE06 single point, 4 runs (164 atoms): 443 to 894 s each on 16 vCPUs (AMD EPYC, Intel Xeon)."]}